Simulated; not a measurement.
{"material": "amorphous Al₀.₇B₀.₃O₁.₂₉N₀.₁₄ on GaN", "family": "amorphous insulators on GaN and silicon carbide", "design": {"channel": "GaN", "host": "Al", "guest": "B", "share": 0.3, "nitrogen": 0.1}, "what": "one periodic stack of amorphous Al₀.₇B₀.₃O₁.₂₉N₀.₁₄ and GaN(0001), with two interfaces", "formula": "Al40Ga120B17H18N129O81", "method": "Quenched from the melt with the learned potential PET-MAD, and partly relaxed in r²SCAN with the channel's inner planes held. The barriers use this stack's line-up, HSE06 edges for the channel, and dielectric-dependent PBE0 edges for the vibrating glass. The channel is two mirrored halves, whose backs are capped with hydrogen and face each other across a gap.", "check_against_measurements": {"summary": "Barriers for holes were compared with 18 photoemission values from three groups, mostly of simple oxides on GaN. A change of insulator within one group's values was 0.63 eV off, against 1.03 eV for predicting no change, but among the metal oxides alone it was hardly better than predicting no change. Barriers for electrons failed the same check (1.6 eV off, no better than no change), and oxynitrides, the interface's own dipole and the other properties are unchecked.", "properties": {"barrier for holes": {"bar": "missed, with an error in a change of 0.63 eV, where 0.5 was allowed and predicting no change gives 1.03", "least_change_taken_as_resolved": "0.65 eV"}}, "failed": {"barrier for electrons": "an error in a change of 1.63 eV, against a bar of 0.50 and 1.60 for predicting no change"}}, "known_limit": "Against 12 measured cases on GaN and SiC, ten of this method's conduction edges were within about 0.8 eV, as often high as low. MgO's was about 3 eV too low, and that of an oxide of Al and Ti 1.5 eV too high. So a change in the barrier for electrons between insulators was no better than predicting none.", "caveats": ["By our own rule, a cell is partly crystallised if its cations' strongest Bragg peak is over half a perfect crystal's. Glassy ones have 0.15 to 0.4 of it, and some lie between.", "The hybrid's gaps of these glasses can miss those of real films by about 2 eV either way. Silica's is 9.9 eV against a measured 8.9 (Afanas'ev and Stesmans, 2000), and MgO's barriers on GaN are 2.3 eV for holes and 0.1 for electrons, against a measured 1.2 and 2.8 (Supardan and colleagues, 2019)."], "against_photoemission": "This very pair wasn't compared. In the check's Al₂O₃ on GaN, the insulator's conduction edge over the channel's valence edge is 0.13 eV above the median of 3 series of measurements (whose values span 0.8 eV), and the barrier for holes is within 0.1 eV of the median of 2 series of measurements (whose values span 0.8 eV). Nitrogen moves the valence edge, and this design may miss by another amount.", "quench_ps": 13.8, "partly_crystallised": false, "strongest_bragg_peak_of_the_cations": 0.134, "barriers_ev": {"electrons": 3.566, "holes": 0.6}, "r2scan_gap_at_one_k_point_ev": 0.927, "largest_force_left_ev_angstrom": 0.104, "structure_from_learned_potential": {"lattice_angstrom": [[9.567, 5.524, 0.0], [-9.567, 5.524, 0.0], [0.0, 0.0, 47.285]], "sites_fractional": [["Ga", 0.9936, 0.494, 0.5917], ["Ga", 0.1721, 0.8354, 0.5933], ["Ga", 0.9983, 0.9874, 0.5935], ["Ga", 0.1665, 0.3295, 0.5919], ["Ga", 0.3319, 0.6618, 0.5927], ["Ga", 0.3247, 0.1607, 0.592], ["Ga", 0.4985, 0.4954, 0.5925], ["Ga", 0.6679, 0.8342, 0.5947], ["Ga", 0.5014, 0.9931, 0.5966], ["Ga", 0.6652, 0.3333, 0.5916], ["Ga", 0.84, 0.6654, 0.5929], ["Ga", 0.8387, 0.1618, 0.5936], ["N", 0.1648, 0.6627, 0.5808], ["N", 0.3408, 0.001, 0.5799], ["N", 0.1583, 0.1599, 0.5792], ["N", 0.333, 0.4976, 0.5791], ["N", 0.5003, 0.8271, 0.5799], ["N", 0.4945, 0.3276, 0.5788], ["N", 0.669, 0.6664, 0.5823], ["N", 0.8324, 0.9947, 0.5798], ["N", 0.6688, 0.1632, 0.5825], ["N", 0.8314, 0.498, 0.5781], ["N", 0.0055, 0.8283, 0.5782], ["N", 0.9994, 0.3294, 0.579], ["Ga", 0.1664, 0.6666, 0.5387], ["Ga", 0.335, 0.0002, 0.5387], ["Ga", 0.1652, 0.1655, 0.5381], ["Ga", 0.3332, 0.5, 0.538], ["Ga", 0.5004, 0.8329, 0.5387], ["Ga", 0.4989, 0.3324, 0.538], ["Ga", 0.6673, 0.6673, 0.5392], ["Ga", 0.8334, 0.9992, 0.5386], ["Ga", 0.6666, 0.1654, 0.5394], ["Ga", 0.8333, 0.5003, 0.5376], ["Ga", 0.0011, 0.833, 0.5379], ["Ga", 0.9997, 0.3325, 0.538], ["N", 0.0, 0.5, 0.5249], ["N", 0.1667, 0.8333, 0.5249], ["N", 0.0, 0.0, 0.5249], ["N", 0.1667, 0.3333, 0.5249], ["N", 0.3333, 0.6667, 0.5249], ["N", 0.3333, 0.1667, 0.5249], ["N", 0.5, 0.5, 0.5249], ["N", 0.6667, 0.8333, 0.5249], ["N", 0.5, 0.0, 0.5249], ["N", 0.6667, 0.3333, 0.5249], ["N", 0.8333, 0.6667, 0.5249], ["N", 0.8333, 0.1667, 0.5249], ["Ga", 0.0, 0.5, 0.4835], ["Ga", 0.1667, 0.8333, 0.4835], ["Ga", 0.0, 0.0, 0.4835], ["Ga", 0.1667, 0.3333, 0.4835], ["Ga", 0.3333, 0.6667, 0.4835], ["Ga", 0.3333, 0.1667, 0.4835], ["Ga", 0.5, 0.5, 0.4835], ["Ga", 0.6667, 0.8333, 0.4835], ["Ga", 0.5, 0.0, 0.4835], ["Ga", 0.6667, 0.3333, 0.4835], ["Ga", 0.8333, 0.6667, 0.4835], ["Ga", 0.8333, 0.1667, 0.4835], ["N", 0.1667, 0.6667, 0.47], ["N", 0.3333, 1.0, 0.47], ["N", 0.1667, 0.1667, 0.47], ["N", 0.3333, 0.5, 0.47], ["N", 0.5, 0.8333, 0.47], ["N", 0.5, 0.3333, 0.47], ["N", 0.6667, 0.6667, 0.47], ["N", 0.8333, 1.0, 0.47], ["N", 0.6667, 0.1667, 0.47], ["N", 0.8333, 0.5, 0.47], ["N", 0.0, 0.8333, 0.47], ["N", 1.0, 0.3333, 0.47], ["Ga", 0.1667, 0.6667, 0.4286], ["Ga", 0.3333, 1.0, 0.4286], ["Ga", 0.1667, 0.1667, 0.4286], ["Ga", 0.3333, 0.5, 0.4286], ["Ga", 0.5, 0.8333, 0.4286], ["Ga", 0.5, 0.3333, 0.4286], ["Ga", 0.6667, 0.6667, 0.4286], ["Ga", 0.8333, 1.0, 0.4286], ["Ga", 0.6667, 0.1667, 0.4286], ["Ga", 0.8333, 0.5, 0.4286], ["Ga", 0.0, 0.8333, 0.4286], ["Ga", 1.0, 0.3333, 0.4286], ["N", 0.0, 0.5, 0.4151], ["N", 0.1667, 0.8333, 0.4151], ["N", 0.0, 0.0, 0.4151], ["N", 0.1667, 0.3333, 0.4151], ["N", 0.3333, 0.6667, 0.4151], ["N", 0.3333, 0.1667, 0.4151], ["N", 0.5, 0.5, 0.4151], ["N", 0.6667, 0.8333, 0.4151], ["N", 0.5, 0.0, 0.4151], ["N", 0.6667, 0.3333, 0.4151], ["N", 0.8333, 0.6667, 0.4151], ["N", 0.8333, 0.1667, 0.4151], ["Ga", 0.0, 0.5, 0.3737], ["Ga", 0.1667, 0.8333, 0.3737], ["Ga", 0.0, 0.0, 0.3737], ["Ga", 0.1667, 0.3333, 0.3737], ["Ga", 0.3333, 0.6667, 0.3737], ["Ga", 0.3333, 0.1667, 0.3737], ["Ga", 0.5, 0.5, 0.3737], ["Ga", 0.6667, 0.8333, 0.3737], ["Ga", 0.5, 0.0, 0.3737], ["Ga", 0.6667, 0.3333, 0.3737], ["Ga", 0.8333, 0.6667, 0.3737], ["Ga", 0.8333, 0.1667, 0.3737], ["N", 0.1667, 0.6667, 0.3601], ["N", 0.3333, 1.0, 0.3601], ["N", 0.1667, 0.1667, 0.3601], ["N", 0.3333, 0.5, 0.3601], ["N", 0.5, 0.8333, 0.3601], ["N", 0.5, 0.3333, 0.3601], ["N", 0.6667, 0.6667, 0.3601], ["N", 0.8333, 1.0, 0.3601], ["N", 0.6667, 0.1667, 0.3601], ["N", 0.8333, 0.5, 0.3601], ["N", 0.0, 0.8333, 0.3601], ["N", 1.0, 0.3333, 0.3601], ["H", 0.3333, 1.0, 0.3386], ["H", 0.1667, 0.1667, 0.3386], ["H", 0.3333, 0.5, 0.3386], ["H", 0.5, 0.8333, 0.3386], ["H", 0.6667, 0.6667, 0.3386], ["H", 0.6667, 0.1667, 0.3386], ["H", 0.8333, 0.5, 0.3386], ["H", 0.0, 0.8333, 0.3386], ["H", 1.0, 0.3333, 0.3386], ["Ga", 0.9982, 0.4963, 0.0009], ["Ga", 0.1711, 0.8365, 0.002], ["Ga", 0.006, 0.0035, 0.0029], ["Ga", 0.1675, 0.334, 0.9962], ["Ga", 0.3366, 0.6672, 0.0072], ["Ga", 0.3327, 0.1668, 0.004], ["Ga", 0.5021, 0.5017, 0.999], ["Ga", 0.6775, 0.8381, 0.998], ["Ga", 0.4965, 0.9997, 0.0013], ["Ga", 0.665, 0.3318, 0.0009], ["Ga", 0.8392, 0.6698, 0.9984], ["Ga", 0.8367, 0.1679, 0.0007], ["N", 0.1668, 0.6646, 0.0142], ["N", 0.3324, 0.0001, 0.0158], ["N", 0.168, 0.1718, 0.0151], ["N", 0.334, 0.4991, 0.0132], ["N", 0.5069, 0.8343, 0.013], ["N", 0.502, 0.3357, 0.0147], ["N", 0.6718, 0.6691, 0.0117], ["N", 0.8376, 0.0023, 0.0149], ["N", 0.6662, 0.1654, 0.0133], ["N", 0.8326, 0.5013, 0.0128], ["N", 0.0023, 0.8318, 0.0142], ["N", 0.0027, 0.3347, 0.0134], ["Ga", 0.1652, 0.666, 0.056], ["Ga", 0.3331, 0.0001, 0.0563], ["Ga", 0.1664, 0.1679, 0.0555], ["Ga", 0.3328, 0.4969, 0.0551], ["Ga", 0.5032, 0.8351, 0.0554], ["Ga", 0.5007, 0.3342, 0.0554], ["Ga", 0.6676, 0.6673, 0.054], ["Ga", 0.8337, 0.0004, 0.0554], ["Ga", 0.6671, 0.1669, 0.055], ["Ga", 0.8329, 0.5006, 0.0548], ["Ga", 0.9997, 0.8328, 0.0554], ["Ga", 0.0011, 0.333, 0.0546], ["N", 0.0, 0.5, 0.0685], ["N", 0.1667, 0.8333, 0.0685], ["N", 0.0, 0.0, 0.0685], ["N", 0.1667, 0.3333, 0.0685], ["N", 0.3333, 0.6667, 0.0685], ["N", 0.3333, 0.1667, 0.0685], ["N", 0.5, 0.5, 0.0685], ["N", 0.6667, 0.8333, 0.0685], ["N", 0.5, 0.0, 0.0685], ["N", 0.6667, 0.3333, 0.0685], ["N", 0.8333, 0.6667, 0.0685], ["N", 0.8333, 0.1667, 0.0685], ["Ga", 0.0, 0.5, 0.1099], ["Ga", 0.1667, 0.8333, 0.1099], ["Ga", 0.0, 0.0, 0.1099], ["Ga", 0.1667, 0.3333, 0.1099], ["Ga", 0.3333, 0.6667, 0.1099], ["Ga", 0.3333, 0.1667, 0.1099], ["Ga", 0.5, 0.5, 0.1099], ["Ga", 0.6667, 0.8333, 0.1099], ["Ga", 0.5, 0.0, 0.1099], ["Ga", 0.6667, 0.3333, 0.1099], ["Ga", 0.8333, 0.6667, 0.1099], ["Ga", 0.8333, 0.1667, 0.1099], ["N", 0.1667, 0.6667, 0.1234], ["N", 0.3333, 1.0, 0.1234], ["N", 0.1667, 0.1667, 0.1234], ["N", 0.3333, 0.5, 0.1234], ["N", 0.5, 0.8333, 0.1234], ["N", 0.5, 0.3333, 0.1234], ["N", 0.6667, 0.6667, 0.1234], ["N", 0.8333, 1.0, 0.1234], ["N", 0.6667, 0.1667, 0.1234], ["N", 0.8333, 0.5, 0.1234], ["N", 0.0, 0.8333, 0.1234], ["N", 1.0, 0.3333, 0.1234], ["Ga", 0.1667, 0.6667, 0.1648], ["Ga", 0.3333, 1.0, 0.1648], ["Ga", 0.1667, 0.1667, 0.1648], ["Ga", 0.3333, 0.5, 0.1648], ["Ga", 0.5, 0.8333, 0.1648], ["Ga", 0.5, 0.3333, 0.1648], ["Ga", 0.6667, 0.6667, 0.1648], ["Ga", 0.8333, 1.0, 0.1648], ["Ga", 0.6667, 0.1667, 0.1648], ["Ga", 0.8333, 0.5, 0.1648], ["Ga", 0.0, 0.8333, 0.1648], ["Ga", 1.0, 0.3333, 0.1648], ["N", 0.0, 0.5, 0.1783], ["N", 0.1667, 0.8333, 0.1783], ["N", 0.0, 0.0, 0.1783], ["N", 0.1667, 0.3333, 0.1783], ["N", 0.3333, 0.6667, 0.1783], ["N", 0.3333, 0.1667, 0.1783], ["N", 0.5, 0.5, 0.1783], ["N", 0.6667, 0.8333, 0.1783], ["N", 0.5, 0.0, 0.1783], ["N", 0.6667, 0.3333, 0.1783], ["N", 0.8333, 0.6667, 0.1783], ["N", 0.8333, 0.1667, 0.1783], ["Ga", 0.0, 0.5, 0.2197], ["Ga", 0.1667, 0.8333, 0.2197], ["Ga", 0.0, 0.0, 0.2197], ["Ga", 0.1667, 0.3333, 0.2197], ["Ga", 0.3333, 0.6667, 0.2197], ["Ga", 0.3333, 0.1667, 0.2197], ["Ga", 0.5, 0.5, 0.2197], ["Ga", 0.6667, 0.8333, 0.2197], ["Ga", 0.5, 0.0, 0.2197], ["Ga", 0.6667, 0.3333, 0.2197], ["Ga", 0.8333, 0.6667, 0.2197], ["Ga", 0.8333, 0.1667, 0.2197], ["N", 0.1667, 0.6667, 0.2332], ["N", 0.3333, 1.0, 0.2332], ["N", 0.1667, 0.1667, 0.2332], ["N", 0.3333, 0.5, 0.2332], ["N", 0.5, 0.8333, 0.2332], ["N", 0.5, 0.3333, 0.2332], ["N", 0.6667, 0.6667, 0.2332], ["N", 0.8333, 1.0, 0.2332], ["N", 0.6667, 0.1667, 0.2332], ["N", 0.8333, 0.5, 0.2332], ["N", 0.0, 0.8333, 0.2332], ["N", 1.0, 0.3333, 0.2332], ["H", 0.3333, 1.0, 0.2548], ["H", 0.1667, 0.1667, 0.2548], ["H", 0.3333, 0.5, 0.2548], ["H", 0.5, 0.8333, 0.2548], ["H", 0.6667, 0.6667, 0.2548], ["H", 0.6667, 0.1667, 0.2548], ["H", 0.8333, 0.5, 0.2548], ["H", 0.0, 0.8333, 0.2548], ["H", 1.0, 0.3333, 0.2548], ["O", 0.7525, 0.6547, 0.8256], ["O", 0.5063, 0.692, 0.8518], ["B", 0.1672, 0.1475, 0.8151], ["B", 0.9493, 0.8054, 0.6443], ["O", 0.0409, 0.5222, 0.8133], ["Al", 0.9992, 0.3312, 0.6445], ["O", 0.1859, 0.8027, 0.9632], ["Al", 0.5762, 0.2257, 0.7365], ["N", 0.8442, 0.0158, 0.7395], ["O", 0.9162, 0.2641, 0.7186], ["Al", 0.3871, 0.2629, 0.7696], ["O", 0.2989, 0.1763, 0.6305], ["Al", 0.2782, 0.0253, 0.7196], ["O", 0.8903, 0.1553, 0.6331], ["O", 0.483, 0.9777, 0.7814], ["O", 0.3226, 0.6489, 0.6337], ["O", 0.7131, 0.214, 0.8105], ["Al", 0.7903, 0.6895, 0.7895], ["O", 0.3267, 0.1716, 0.9649], ["O", 0.2519, 0.2274, 0.9149], ["O", 0.0327, 0.1058, 0.8221], ["O", 0.2729, 0.5012, 0.8961], ["O", 0.9622, 0.0737, 0.8712], ["O", 0.8524, 0.6688, 0.7263], ["Al", 0.4667, 0.3249, 0.9504], ["Al", 0.8905, 0.8646, 0.9445], ["Al", 0.8093, 0.463, 0.65], ["Al", 0.0963, 0.9573, 0.77], ["Al", 0.5241, 0.7359, 0.7668], ["Al", 0.8811, 0.6556, 0.6903], ["O", 0.888, 0.6705, 0.6313], ["B", 0.6395, 0.2901, 0.9328], ["B", 0.5611, 0.9947, 0.759], ["B", 0.6087, 0.9308, 0.6489], ["B", 0.3853, 0.2008, 0.8387], ["B", 0.9511, 0.1077, 0.8438], ["O", 0.5747, 0.4919, 0.718], ["Al", 0.4184, 0.6323, 0.7051], ["Al", 0.8449, 0.186, 0.7516], ["B", 0.3308, 0.8601, 0.9515], ["N", 0.5028, 0.9377, 0.6346], ["N", 0.8559, 0.8208, 0.8678], ["N", 0.9715, 0.9329, 0.6314], ["O", 0.3443, 0.4802, 0.6827], ["O", 0.7497, 0.2849, 0.6686], ["B", 0.8006, 0.7383, 0.8468], ["B", 0.0911, 0.4943, 0.8368], ["O", 0.4061, 0.6066, 0.7419], ["O", 0.2662, 0.9773, 0.9018], ["O", 0.6146, 0.7435, 0.7055], ["Al", 0.6819, 0.6608, 0.7299], ["Al", 0.2888, 0.0365, 0.6549], ["O", 0.8666, 0.1444, 0.7873], ["Al", 0.3166, 0.5051, 0.8043], ["Al", 0.4782, 0.3099, 0.6427], ["Al", 0.71, 0.9315, 0.709], ["O", 0.9342, 0.5388, 0.681], ["O", 0.105, 0.2196, 0.7], ["O", 0.3174, 0.3088, 0.7361], ["O", 0.476, 0.1458, 0.65], ["Al", 0.1936, 0.3641, 0.9204], ["O", 0.6783, 0.8904, 0.8013], ["Al", 0.9931, 0.0496, 0.715], ["Al", 0.5872, 0.1271, 0.6735], ["N", 0.2374, 0.8358, 0.7246], ["Al", 0.2745, 0.4314, 0.75], ["O", 0.0378, 0.9966, 0.964], ["O", 0.5595, 0.8866, 0.7441], ["O", 0.8822, 0.3695, 0.7675], ["O", 0.0318, 0.3744, 0.6796], ["B", 0.7819, 0.022, 0.9561], ["Al", 0.9036, 0.3264, 0.9397], ["Al", 0.8733, 0.9981, 0.6495], ["O", 0.5055, 0.9444, 0.8373], ["O", 0.9395, 0.9441, 0.9124], ["O", 0.7549, 0.3056, 0.9221], ["O", 0.9379, 0.4373, 0.6289], ["O", 0.2673, 0.2153, 0.835], ["N", 0.1615, 0.3086, 0.9579], ["Al", 0.2971, 0.2878, 0.6983], ["N", 0.7426, 0.8856, 0.9592], ["Al", 0.5219, 0.0676, 0.8138], ["Al", 0.8033, 0.926, 0.775], ["N", 0.682, 0.7212, 0.7647], ["B", 0.292, 0.8138, 0.6998], ["Al", 0.3535, 0.1554, 0.8971], ["O", 0.9292, 0.8733, 0.7857], ["Al", 0.3313, 0.8061, 0.6486], ["O", 0.6244, 0.3185, 0.9619], ["O", 0.4537, 0.4623, 0.6308], ["O", 0.3783, 0.4081, 0.7857], ["Al", 0.247, 0.8134, 0.8994], ["Al", 0.8701, 0.3676, 0.6966], ["Al", 0.0549, 0.4973, 0.7778], ["O", 0.3407, 0.7995, 0.9283], ["O", 0.4236, 0.685, 0.798], ["O", 0.2, 0.1205, 0.7882], ["O", 0.0371, 0.378, 0.9156], ["O", 0.4414, 0.963, 0.965], ["O", 0.7094, 0.5368, 0.6755], ["O", 0.1571, 0.4283, 0.7244], ["O", 0.514, 0.2632, 0.9196], ["O", 0.1484, 0.8338, 0.7716], ["O", 0.4737, 0.3482, 0.6796], ["Al", 0.3453, 0.6111, 0.8661], ["Al", 0.1094, 0.5324, 0.8926], ["O", 0.9747, 0.8097, 0.6726], ["O", 0.253, 0.6987, 0.8751], ["B", 0.5892, 0.4611, 0.6912], ["O", 0.4958, 0.4841, 0.961], ["O", 0.8148, 0.5472, 0.7804], ["O", 0.2283, 0.5016, 0.8365], ["O", 0.6928, 0.8825, 0.6369], ["Al", 0.1715, 0.1532, 0.9488], ["O", 0.1788, 0.4465, 0.779], ["O", 0.0226, 0.4599, 0.8614], ["O", 0.5138, 0.1244, 0.7058], ["O", 0.1637, 0.3663, 0.6309], ["O", 0.7565, 0.3833, 0.7235], ["O", 0.0721, 0.6593, 0.9115], ["O", 0.4324, 0.2144, 0.8652], ["O", 0.1024, 0.9991, 0.7334], ["O", 0.6354, 0.9837, 0.6775], ["O", 0.343, 0.7284, 0.6903], ["O", 0.2199, 0.8667, 0.6313], ["Al", 0.7365, 0.3584, 0.7876], ["O", 0.8546, 0.1482, 0.8377], ["O", 0.9723, 0.492, 0.9614], ["O", 0.8669, 0.9806, 0.6864], ["O", 0.5821, 0.3184, 0.7697], ["O", 0.2572, 0.1066, 0.6879], ["O", 0.6553, 0.3916, 0.6279], ["Al", 0.5375, 0.8148, 0.8252], ["Al", 0.024, 0.6618, 0.946], ["B", 0.156, 0.765, 0.7488], ["B", 0.8139, 0.1669, 0.8115], ["B", 0.9185, 0.9438, 0.8836], ["O", 0.8943, 0.709, 0.9578], ["O", 0.4403, 0.1691, 0.8161], ["O", 0.061, 0.6143, 0.75], ["O", 0.306, 0.9011, 0.6772], ["Al", 0.3247, 0.4943, 0.646], ["N", 0.8297, 0.1579, 0.96], ["Al", 0.8678, 0.5315, 0.7452], ["O", 0.3848, 0.1286, 0.7475], ["O", 0.6613, 0.1307, 0.7503], ["B", 0.0641, 0.3265, 0.7061]]}, "structure_after_r2scan": {"lattice_angstrom": [[9.567, 5.524, 0.0], [-9.567, 5.524, 0.0], [0.0, 0.0, 47.285]], "sites_fractional": [["Ga", 0.9944, 0.4981, 0.5921], ["Ga", 0.1707, 0.838, 0.594], ["Ga", 0.9967, 0.9901, 0.5939], ["Ga", 0.1648, 0.3321, 0.5921], ["Ga", 0.3325, 0.6658, 0.5929], ["Ga", 0.3252, 0.164, 0.5926], ["Ga", 0.4986, 0.4988, 0.5925], ["Ga", 0.668, 0.8387, 0.5953], ["Ga", 0.4996, 0.9945, 0.5966], ["Ga", 0.6658, 0.3373, 0.5924], ["Ga", 0.8393, 0.6683, 0.5935], ["Ga", 0.8382, 0.1655, 0.5937], ["N", 0.1652, 0.6664, 0.5808], ["N", 0.3394, 0.0035, 0.5801], ["N", 0.1586, 0.1628, 0.5795], ["N", 0.3321, 0.5, 0.5791], ["N", 0.5007, 0.8296, 0.5797], ["N", 0.4952, 0.3307, 0.5791], ["N", 0.6692, 0.6701, 0.5824], ["N", 0.832, 0.9984, 0.5797], ["N", 0.668, 0.1663, 0.5826], ["N", 0.8317, 0.5013, 0.5783], ["N", 0.0046, 0.8309, 0.5785], ["N", 0.9988, 0.3329, 0.579], ["Ga", 0.1665, 0.6672, 0.539], ["Ga", 0.3348, 0.0006, 0.539], ["Ga", 0.1652, 0.1658, 0.5385], ["Ga", 0.3331, 0.5003, 0.5382], ["Ga", 0.5006, 0.8331, 0.5388], ["Ga", 0.499, 0.3326, 0.5383], ["Ga", 0.6675, 0.6681, 0.5395], ["Ga", 0.8332, 0.9996, 0.5388], ["Ga", 0.6664, 0.1659, 0.5397], ["Ga", 0.8332, 0.5007, 0.5379], ["Ga", 0.0011, 0.8332, 0.5382], ["Ga", 0.9996, 0.3329, 0.5382], ["N", 0.0, 0.5, 0.5249], ["N", 0.1667, 0.8333, 0.5249], ["N", 0.0, 0.0, 0.5249], ["N", 0.1667, 0.3333, 0.5249], ["N", 0.3333, 0.6667, 0.5249], ["N", 0.3333, 0.1667, 0.5249], ["N", 0.5, 0.5, 0.5249], ["N", 0.6667, 0.8333, 0.5249], ["N", 0.5, 0.0, 0.5249], ["N", 0.6667, 0.3333, 0.5249], ["N", 0.8333, 0.6667, 0.5249], ["N", 0.8333, 0.1667, 0.5249], ["Ga", 0.0, 0.5, 0.4835], ["Ga", 0.1667, 0.8333, 0.4835], ["Ga", 0.0, 0.0, 0.4835], ["Ga", 0.1667, 0.3333, 0.4835], ["Ga", 0.3333, 0.6667, 0.4835], ["Ga", 0.3333, 0.1667, 0.4835], ["Ga", 0.5, 0.5, 0.4835], ["Ga", 0.6667, 0.8333, 0.4835], ["Ga", 0.5, 0.0, 0.4835], ["Ga", 0.6667, 0.3333, 0.4835], ["Ga", 0.8333, 0.6667, 0.4835], ["Ga", 0.8333, 0.1667, 0.4835], ["N", 0.1667, 0.6667, 0.47], ["N", 0.3333, 1.0, 0.47], ["N", 0.1667, 0.1667, 0.47], ["N", 0.3333, 0.5, 0.47], ["N", 0.5, 0.8333, 0.47], ["N", 0.5, 0.3333, 0.47], ["N", 0.6667, 0.6667, 0.47], ["N", 0.8333, 1.0, 0.47], ["N", 0.6667, 0.1667, 0.47], ["N", 0.8333, 0.5, 0.47], ["N", 0.0, 0.8333, 0.47], ["N", 1.0, 0.3333, 0.47], ["Ga", 0.1667, 0.6667, 0.4286], ["Ga", 0.3333, 1.0, 0.4286], ["Ga", 0.1667, 0.1667, 0.4286], ["Ga", 0.3333, 0.5, 0.4286], ["Ga", 0.5, 0.8333, 0.4286], ["Ga", 0.5, 0.3333, 0.4286], ["Ga", 0.6667, 0.6667, 0.4286], ["Ga", 0.8333, 1.0, 0.4286], ["Ga", 0.6667, 0.1667, 0.4286], ["Ga", 0.8333, 0.5, 0.4286], ["Ga", 0.0, 0.8333, 0.4286], ["Ga", 1.0, 0.3333, 0.4286], ["N", 0.0, 0.5, 0.4151], ["N", 0.1667, 0.8333, 0.4151], ["N", 0.0, 0.0, 0.4151], ["N", 0.1667, 0.3333, 0.4151], ["N", 0.3333, 0.6667, 0.4151], ["N", 0.3333, 0.1667, 0.4151], ["N", 0.5, 0.5, 0.4151], ["N", 0.6667, 0.8333, 0.4151], ["N", 0.5, 0.0, 0.4151], ["N", 0.6667, 0.3333, 0.4151], ["N", 0.8333, 0.6667, 0.4151], ["N", 0.8333, 0.1667, 0.4151], ["Ga", 0.0, 0.5, 0.3737], ["Ga", 0.1667, 0.8333, 0.3737], ["Ga", 0.0, 0.0, 0.3737], ["Ga", 0.1667, 0.3333, 0.3737], ["Ga", 0.3333, 0.6667, 0.3737], ["Ga", 0.3333, 0.1667, 0.3737], ["Ga", 0.5, 0.5, 0.3737], ["Ga", 0.6667, 0.8333, 0.3737], ["Ga", 0.5, 0.0, 0.3737], ["Ga", 0.6667, 0.3333, 0.3737], ["Ga", 0.8333, 0.6667, 0.3737], ["Ga", 0.8333, 0.1667, 0.3737], ["N", 0.1667, 0.6667, 0.3601], ["N", 0.3333, 1.0, 0.3601], ["N", 0.1667, 0.1667, 0.3601], ["N", 0.3333, 0.5, 0.3601], ["N", 0.5, 0.8333, 0.3601], ["N", 0.5, 0.3333, 0.3601], ["N", 0.6667, 0.6667, 0.3601], ["N", 0.8333, 1.0, 0.3601], ["N", 0.6667, 0.1667, 0.3601], ["N", 0.8333, 0.5, 0.3601], ["N", 0.0, 0.8333, 0.3601], ["N", 1.0, 0.3333, 0.3601], ["H", 0.3333, 1.0, 0.3386], ["H", 0.1667, 0.1667, 0.3386], ["H", 0.3333, 0.5, 0.3386], ["H", 0.5, 0.8333, 0.3386], ["H", 0.6667, 0.6667, 0.3386], ["H", 0.6667, 0.1667, 0.3386], ["H", 0.8333, 0.5, 0.3386], ["H", 0.0, 0.8333, 0.3386], ["H", 1.0, 0.3333, 0.3386], ["Ga", 0.9974, 0.4972, 0.0007], ["Ga", 0.1709, 0.8374, 0.0015], ["Ga", 0.0057, 0.0036, 0.0037], ["Ga", 0.1647, 0.33, 0.9947], ["Ga", 0.3359, 0.6669, 0.0067], ["Ga", 0.3294, 0.1661, 0.0015], ["Ga", 0.4989, 0.4985, 0.9972], ["Ga", 0.6769, 0.8386, 0.9969], ["Ga", 0.496, 0.0001, 0.0012], ["Ga", 0.6606, 0.3316, 0.9994], ["Ga", 0.8388, 0.6707, 0.9978], ["Ga", 0.8357, 0.1684, 0.0002], ["N", 0.1664, 0.6654, 0.014], ["N", 0.3316, 0.0015, 0.0153], ["N", 0.168, 0.1726, 0.015], ["N", 0.3319, 0.4978, 0.0124], ["N", 0.5069, 0.8343, 0.0129], ["N", 0.4983, 0.3341, 0.014], ["N", 0.6698, 0.6684, 0.0107], ["N", 0.8357, 0.0023, 0.0145], ["N", 0.6655, 0.167, 0.013], ["N", 0.8302, 0.5008, 0.0123], ["N", 0.0014, 0.8304, 0.0144], ["N", 0.0017, 0.3348, 0.013], ["Ga", 0.1652, 0.6662, 0.0558], ["Ga", 0.3329, 0.0009, 0.0558], ["Ga", 0.1674, 0.1686, 0.0552], ["Ga", 0.3325, 0.4964, 0.0545], ["Ga", 0.5033, 0.8351, 0.0552], ["Ga", 0.4998, 0.3335, 0.0547], ["Ga", 0.6671, 0.6669, 0.0534], ["Ga", 0.8332, 0.0005, 0.0552], ["Ga", 0.6671, 0.1676, 0.0546], ["Ga", 0.8321, 0.5003, 0.0543], ["Ga", 0.9996, 0.8323, 0.0553], ["Ga", 0.0012, 0.333, 0.0543], ["N", 0.0, 0.5, 0.0685], ["N", 0.1667, 0.8333, 0.0685], ["N", 0.0, 0.0, 0.0685], ["N", 0.1667, 0.3333, 0.0685], ["N", 0.3333, 0.6667, 0.0685], ["N", 0.3333, 0.1667, 0.0685], ["N", 0.5, 0.5, 0.0685], ["N", 0.6667, 0.8333, 0.0685], ["N", 0.5, 0.0, 0.0685], ["N", 0.6667, 0.3333, 0.0685], ["N", 0.8333, 0.6667, 0.0685], ["N", 0.8333, 0.1667, 0.0685], ["Ga", 0.0, 0.5, 0.1099], ["Ga", 0.1667, 0.8333, 0.1099], ["Ga", 0.0, 0.0, 0.1099], ["Ga", 0.1667, 0.3333, 0.1099], ["Ga", 0.3333, 0.6667, 0.1099], ["Ga", 0.3333, 0.1667, 0.1099], ["Ga", 0.5, 0.5, 0.1099], ["Ga", 0.6667, 0.8333, 0.1099], ["Ga", 0.5, 0.0, 0.1099], ["Ga", 0.6667, 0.3333, 0.1099], ["Ga", 0.8333, 0.6667, 0.1099], ["Ga", 0.8333, 0.1667, 0.1099], ["N", 0.1667, 0.6667, 0.1234], ["N", 0.3333, 1.0, 0.1234], ["N", 0.1667, 0.1667, 0.1234], ["N", 0.3333, 0.5, 0.1234], ["N", 0.5, 0.8333, 0.1234], ["N", 0.5, 0.3333, 0.1234], ["N", 0.6667, 0.6667, 0.1234], ["N", 0.8333, 1.0, 0.1234], ["N", 0.6667, 0.1667, 0.1234], ["N", 0.8333, 0.5, 0.1234], ["N", 0.0, 0.8333, 0.1234], ["N", 1.0, 0.3333, 0.1234], ["Ga", 0.1667, 0.6667, 0.1648], ["Ga", 0.3333, 1.0, 0.1648], ["Ga", 0.1667, 0.1667, 0.1648], ["Ga", 0.3333, 0.5, 0.1648], ["Ga", 0.5, 0.8333, 0.1648], ["Ga", 0.5, 0.3333, 0.1648], ["Ga", 0.6667, 0.6667, 0.1648], ["Ga", 0.8333, 1.0, 0.1648], ["Ga", 0.6667, 0.1667, 0.1648], ["Ga", 0.8333, 0.5, 0.1648], ["Ga", 0.0, 0.8333, 0.1648], ["Ga", 1.0, 0.3333, 0.1648], ["N", 0.0, 0.5, 0.1783], ["N", 0.1667, 0.8333, 0.1783], ["N", 0.0, 0.0, 0.1783], ["N", 0.1667, 0.3333, 0.1783], ["N", 0.3333, 0.6667, 0.1783], ["N", 0.3333, 0.1667, 0.1783], ["N", 0.5, 0.5, 0.1783], ["N", 0.6667, 0.8333, 0.1783], ["N", 0.5, 0.0, 0.1783], ["N", 0.6667, 0.3333, 0.1783], ["N", 0.8333, 0.6667, 0.1783], ["N", 0.8333, 0.1667, 0.1783], ["Ga", 0.0, 0.5, 0.2197], ["Ga", 0.1667, 0.8333, 0.2197], ["Ga", 0.0, 0.0, 0.2197], ["Ga", 0.1667, 0.3333, 0.2197], ["Ga", 0.3333, 0.6667, 0.2197], ["Ga", 0.3333, 0.1667, 0.2197], ["Ga", 0.5, 0.5, 0.2197], ["Ga", 0.6667, 0.8333, 0.2197], ["Ga", 0.5, 0.0, 0.2197], ["Ga", 0.6667, 0.3333, 0.2197], ["Ga", 0.8333, 0.6667, 0.2197], ["Ga", 0.8333, 0.1667, 0.2197], ["N", 0.1667, 0.6667, 0.2332], ["N", 0.3333, 1.0, 0.2332], ["N", 0.1667, 0.1667, 0.2332], ["N", 0.3333, 0.5, 0.2332], ["N", 0.5, 0.8333, 0.2332], ["N", 0.5, 0.3333, 0.2332], ["N", 0.6667, 0.6667, 0.2332], ["N", 0.8333, 1.0, 0.2332], ["N", 0.6667, 0.1667, 0.2332], ["N", 0.8333, 0.5, 0.2332], ["N", 0.0, 0.8333, 0.2332], ["N", 1.0, 0.3333, 0.2332], ["H", 0.3333, 1.0, 0.2548], ["H", 0.1667, 0.1667, 0.2548], ["H", 0.3333, 0.5, 0.2548], ["H", 0.5, 0.8333, 0.2548], ["H", 0.6667, 0.6667, 0.2548], ["H", 0.6667, 0.1667, 0.2548], ["H", 0.8333, 0.5, 0.2548], ["H", 0.0, 0.8333, 0.2548], ["H", 1.0, 0.3333, 0.2548], ["O", 0.7712, 0.7035, 0.8305], ["O", 0.5087, 0.7172, 0.8508], ["B", 0.1604, 0.1629, 0.8164], ["B", 0.9448, 0.8129, 0.6452], ["O", 0.051, 0.5483, 0.8147], ["Al", 0.9958, 0.3386, 0.6454], ["O", 0.1864, 0.8056, 0.9626], ["Al", 0.5802, 0.2464, 0.7374], ["N", 0.8444, 0.0375, 0.7416], ["O", 0.9285, 0.2946, 0.722], ["Al", 0.3892, 0.2734, 0.7721], ["O", 0.3032, 0.1838, 0.631], ["Al", 0.2705, 0.0404, 0.7217], ["O", 0.8883, 0.1639, 0.633], ["O", 0.4784, 0.9931, 0.7804], ["O", 0.3208, 0.6533, 0.6334], ["O", 0.7077, 0.2314, 0.8122], ["Al", 0.7869, 0.7094, 0.793], ["O", 0.3115, 0.1623, 0.9627], ["O", 0.279, 0.2538, 0.9154], ["O", 0.0275, 0.1218, 0.8244], ["O", 0.2794, 0.5187, 0.8965], ["O", 0.9736, 0.1074, 0.874], ["O", 0.8526, 0.6812, 0.7288], ["Al", 0.4377, 0.3171, 0.9455], ["Al", 0.896, 0.8743, 0.9444], ["Al", 0.8139, 0.4806, 0.6508], ["Al", 0.0891, 0.9734, 0.7713], ["Al", 0.516, 0.7488, 0.7642], ["Al", 0.8758, 0.667, 0.6925], ["O", 0.8869, 0.677, 0.632], ["B", 0.6382, 0.2978, 0.9332], ["B", 0.5615, 0.0125, 0.7586], ["B", 0.6048, 0.938, 0.6491], ["B", 0.3831, 0.2177, 0.8369], ["B", 0.951, 0.1319, 0.8462], ["O", 0.5773, 0.503, 0.7194], ["Al", 0.3186, 0.5912, 0.7069], ["Al", 0.8472, 0.205, 0.7539], ["B", 0.331, 0.8672, 0.9505], ["N", 0.4963, 0.9379, 0.6343], ["N", 0.8669, 0.8507, 0.876], ["N", 0.9662, 0.9384, 0.6316], ["O", 0.3293, 0.4788, 0.6819], ["O", 0.7573, 0.2998, 0.6696], ["B", 0.8157, 0.7794, 0.8528], ["B", 0.096, 0.5104, 0.8376], ["O", 0.4013, 0.6193, 0.7401], ["O", 0.2612, 0.9913, 0.8977], ["O", 0.6531, 0.7707, 0.7068], ["Al", 0.6814, 0.674, 0.7316], ["Al", 0.2952, 0.0501, 0.6564], ["O", 0.8808, 0.188, 0.79], ["Al", 0.3183, 0.5274, 0.8044], ["Al", 0.4829, 0.3213, 0.6437], ["Al", 0.7119, 0.9456, 0.7101], ["O", 0.9363, 0.5557, 0.6821], ["O", 0.1063, 0.2372, 0.7029], ["O", 0.3175, 0.3217, 0.737], ["O", 0.4829, 0.1588, 0.651], ["Al", 0.2001, 0.3805, 0.9207], ["O", 0.6834, 0.9265, 0.8024], ["Al", 0.99, 0.0677, 0.7169], ["Al", 0.5938, 0.1431, 0.6752], ["N", 0.2266, 0.8507, 0.7247], ["Al", 0.2815, 0.4427, 0.7525], ["O", 0.0357, 0.9943, 0.966], ["O", 0.5595, 0.9049, 0.7432], ["O", 0.8795, 0.3968, 0.7694], ["O", 0.0312, 0.3853, 0.6805], ["B", 0.7791, 0.0256, 0.9551], ["Al", 0.9054, 0.3328, 0.9394], ["Al", 0.8715, 0.0075, 0.6504], ["O", 0.491, 0.9603, 0.8365], ["O", 0.9876, 0.9995, 0.9166], ["O", 0.7586, 0.321, 0.9231], ["O", 0.9411, 0.4494, 0.6295], ["O", 0.2643, 0.2308, 0.8359], ["N", 0.1523, 0.3017, 0.9562], ["Al", 0.2981, 0.2994, 0.6991], ["N", 0.7429, 0.8893, 0.9577], ["Al", 0.5166, 0.0848, 0.8125], ["Al", 0.7931, 0.9332, 0.7752], ["N", 0.6737, 0.7326, 0.7671], ["B", 0.2746, 0.8249, 0.6995], ["Al", 0.3649, 0.1691, 0.8943], ["O", 0.9236, 0.8896, 0.7869], ["Al", 0.3253, 0.8101, 0.6495], ["O", 0.6099, 0.3165, 0.9615], ["O", 0.4525, 0.4678, 0.6306], ["O", 0.376, 0.4244, 0.7862], ["Al", 0.2414, 0.8265, 0.8974], ["Al", 0.8718, 0.3867, 0.6983], ["Al", 0.055, 0.5169, 0.7794], ["O", 0.341, 0.8206, 0.9256], ["O", 0.4233, 0.7065, 0.7966], ["O", 0.191, 0.1368, 0.7894], ["O", 0.0422, 0.392, 0.9157], ["O", 0.4436, 0.9608, 0.965], ["O", 0.7089, 0.5464, 0.6764], ["O", 0.1691, 0.4553, 0.7236], ["O", 0.5168, 0.2665, 0.9178], ["O", 0.1451, 0.8532, 0.7722], ["O", 0.473, 0.3621, 0.6803], ["Al", 0.3502, 0.63, 0.8662], ["Al", 0.1113, 0.544, 0.8925], ["O", 0.966, 0.8181, 0.6736], ["O", 0.2494, 0.7097, 0.8741], ["B", 0.589, 0.4741, 0.6925], ["O", 0.4819, 0.4776, 0.9595], ["O", 0.8103, 0.567, 0.7841], ["O", 0.2331, 0.5176, 0.8369], ["O", 0.6923, 0.893, 0.637], ["Al", 0.1513, 0.1399, 0.9443], ["O", 0.1785, 0.4647, 0.7789], ["O", 0.0239, 0.4664, 0.8616], ["O", 0.524, 0.146, 0.707], ["O", 0.1594, 0.3709, 0.6308], ["O", 0.7593, 0.4014, 0.7247], ["O", 0.0713, 0.6697, 0.9109], ["O", 0.4422, 0.2311, 0.8623], ["O", 0.0983, 0.016, 0.7349], ["O", 0.6322, 0.9943, 0.6774], ["O", 0.3006, 0.7203, 0.689], ["O", 0.2158, 0.8707, 0.632], ["Al", 0.7339, 0.3781, 0.7901], ["O", 0.8506, 0.1664, 0.8403], ["O", 0.9758, 0.4985, 0.9613], ["O", 0.8735, 0.0127, 0.6872], ["O", 0.5843, 0.338, 0.7704], ["O", 0.2572, 0.1196, 0.6889], ["O", 0.659, 0.4021, 0.6283], ["Al", 0.535, 0.8391, 0.824], ["Al", 0.0239, 0.6663, 0.9457], ["B", 0.1499, 0.7822, 0.7496], ["B", 0.8144, 0.1896, 0.8136], ["B", 0.9429, 0.9847, 0.8875], ["O", 0.8944, 0.7139, 0.9568], ["O", 0.4321, 0.1888, 0.8127], ["O", 0.0606, 0.632, 0.7515], ["O", 0.3127, 0.92, 0.6777], ["Al", 0.3225, 0.4986, 0.6454], ["N", 0.8268, 0.1613, 0.9593], ["Al", 0.8648, 0.5458, 0.7482], ["O", 0.3857, 0.1443, 0.7485], ["O", 0.6647, 0.1501, 0.7517], ["B", 0.0637, 0.341, 0.707]]}, "definitions": "The barrier for holes is the channel's valence edge less the insulator's, and that for electrons is the insulator's conduction edge less the channel's. By our own rule, the glass's valence edge passes over one filled level for every 20 anions, which in oxides usually puts it 0.2 to 0.7 eV under the highest, and with nitrogen can put it further. Its conduction edge passes over up to as many empty levels that are spread over fewer than ten atoms.", "run_times": ["r²SCAN and HSE06 on the channel's crystal (4 atoms): 11 s on 16 vCPUs (Intel Xeon).", "melt, quench and vibrations of the glass with PET-MAD, 6 runs (129 atoms): 2,394 to 2,671 s each on 4 vCPUs (AMD EPYC).", "r²SCAN relaxation of the glass in the DFT code, 6 runs (129 atoms): 239 to 489 s each on 16 vCPUs (Intel Xeon).", "levels of the glass in the DFT code, once with HSE06 and twice with dielectric-dependent PBE0, 6 runs (129 atoms): 213 to 372 s each on 16 vCPUs (Intel Xeon).", "melt and quench of the insulator on the channel with PET-MAD, 10 runs (315 atoms): 773 to 2,703 s each on 16 vCPUs (AMD EPYC, Intel Xeon).", "r²SCAN relaxation of the stack in the DFT code, 10 runs (405 atoms): 386 to 675 s each on 16 vCPUs (AMD EPYC, Intel Xeon)."]}